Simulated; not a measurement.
{"what": "The least recoil energy that knocks Hf off a surface, as in sputtering and in the ion step of plasma atomic layer etching", "surface": "hydroxylated monoclinic HfO₂(001), with 7.6 bridging OH per nm²", "kick": "It's given to the Hf atom, along the outward normal.", "series": "Other records change the material, its ending, the modifier, its coverage, the kicked atoms or the angle.", "method": "Born–Oppenheimer molecular dynamics in plane-wave PAW DFT, with r²SCAN in VASP, a cutoff of 400 eV and no dipole correction. It has Γ alone, Gaussian smearing of 0.08 eV, whose free energy it follows, and the PAW files H, Hf_pv and O.", "search": "The kicked atoms are given one common velocity, and the rest start still, at 0 K. Velocity Verlet moves them on VASP's forces, with no thermostat and a time step that keeps each move under about 0.1 Å. As bonds stretch, the electrons are solved again from spin-polarised starts, and a lower state is taken. A trial near the threshold then goes back to about where that state became the lower. The energy that it still gains is added to the outward motion of the kicked atoms and their ligands. A trial ends once the leading atom has turned back, or has come clear, with whatever it carries, by 2.5 Å more than the covalent radii's sum and at least 4 Å, or by 0.8 Å less once it's over the whole slab and pulled by under 0.2 eV/Å. One that does neither in 1.6 ps or 700 steps, or that nears the slab's next image, counts as not leaving. One that is clear counts as leaving if it has energy to spare. That is its kinetic energy along the normal, less the binding that remains and the numerical drift of the total energy, of which a hot molecule, or one with atoms that weren't kicked, is charged only its rise's share. The binding comes from the slab and the fragment calculated apart, each neutral and as it stands. Kicks are tried until one that takes it off and one that doesn't lie within 6%. That assumes that a stronger kick never does less, which can fail where the atom runs into others or can take them with it. Where that seemed likely, a weaker kick was tried too.", "limits": "This is one site and one direction, and counts only the first flight. What leaves is taken to be neutral, and the electrons stay in their lowest state that was found. Their total spin is free to change, which a real flight may be too quick for, and would then cost more. There are no vibrations, which would spread the threshold, and no spin–orbit coupling, which would lower it for a heavy open-shell atom. It isn't the ion energy at which sputtering begins, since an ion passes on only part of its energy, and that has to be turned outwards.", "check_against_measurements": "Three thresholds in r²SCAN were checked against electron-beam damage. A threshold's largest part is the energy to free an atom, which was checked by 24 elements' cohesive energies, without zero-point or spin–orbit terms. In r²SCAN those are a mean of 0.36 eV (6%) off, and the differences between elements 0.51 eV (25%), of which 94% have the right sign. The three thresholds meet the marks that were set beforehand, and those differences miss theirs, of 20%. Neither check has a surface of this sort, so it's unchecked.", "slab": "Hf₃₂H₁₆O₇₂, over 106 Å². The slab was cut from the bulk crystal, with 4 trilayers, of which the lowest is held. Water was split on it, at places that were sought with the learned potential PET-MAD and ranked in r²SCAN+rVV10. Its back has the same ending, which is held too. Its lattice is r²SCAN+rVV10's, from our DFT code. Its free atoms were relaxed in r²SCAN in VASP, to a largest force of 0.03 eV/Å.", "threshold_in_r²SCAN": {"eV": 12.3, "between_eV": [11.97, 12.63], "found": "where the spare energy vanishes, by interpolation", "the_Hf_leaves_just_above_it_as": "HfO(OH)₂"}, "the_kicked_atoms": {"about": "In r²SCAN, before the kick. Bonds are judged by distance, up to 1.25 times the covalent radii's sum, but none is counted between a compound's cations, and only one for an H on a non-metal. Bader's charges scatter by about 0.1 e between like atoms.", "kicked_mass_Da": 178.5, "depth_of_the_Hf_under_the_highest_atom_Å": 1.7, "bonds_to_the_rest_Å": {"Hf–O": [1.96, 2.05, 2.06, 2.12, 2.15, 2.19]}, "in_the_way": "Going straight, a kicked Hf would pass 1.75 Å from O 112. They're 2.12 Å apart at rest, and their covalent radii sum to 2.41. That atom is carried off too.", "Bader_charges_e": {"the_kicked_Hf": 2.59, "mean_of_the_atoms_that_hold_it": {"O": -1.31}}, "the_slab's_gap_on_these_k_points_eV": 4.88}, "frozen_removal_energy": {"about": "The energy to take the kicked atoms far away with every atom frozen, theirs and the slab's, as single points on the r²SCAN structure. The slab and the free atoms are each neutral, and each the lowest that a few starting spins led to. The other methods start from r²SCAN's electronic states, and only rVV10 has long-range dispersion. Nothing relaxes, so it's more than a desorption energy.", "eV": {"r²SCAN": 24.68, "r²SCAN+rVV10": 25.01, "PBEsol": 24.63, "RPBE": 22.16, "HSE06": 24.86}, "the_methods": "agree that it costs energy", "spread_eV": 2.85, "spread_%_of_r²SCAN's": 11.5, "moments_in_r²SCAN_μB": {"free Hf": 2, "the slab that is left": 4.0}}, "trials_in_r²SCAN": [{"kick_eV": 10.17, "outcome": "the Hf turned back", "after_fs": 219, "steps_calculated": 148, "highest_rise_Å": 2.4, "drift_of_the_total_energy_%_of_the_kick": 3.7}, {"kick_eV": 11.97, "outcome": "HfO(OH)₂ comes clear, but would fall back", "after_fs": 824, "steps_calculated": 550, "highest_rise_Å": 5.25, "binding_that_remains_eV": 0.09, "spare_eV": -0.21, "drift_of_the_total_energy_%_of_the_kick": 12.2}, {"kick_eV": 12.63, "outcome": "HfO(OH)₂ leaves", "after_fs": 551, "steps_calculated": 368, "highest_rise_Å": 6.14, "binding_that_remains_eV": 0.02, "spare_eV": 0.27, "drift_of_the_total_energy_%_of_the_kick": 7.4}, {"kick_eV": 13.32, "outcome": "HfO(OH)₂ leaves", "after_fs": 403, "steps_calculated": 270, "highest_rise_Å": 5.92, "binding_that_remains_eV": 0.1, "spare_eV": 0.89, "drift_of_the_total_energy_%_of_the_kick": 5.4}, {"kick_eV": 14.22, "outcome": "HfO(OH)₂ leaves", "after_fs": 328, "steps_calculated": 220, "highest_rise_Å": 5.71, "binding_that_remains_eV": 0.11, "spare_eV": 1.56, "drift_of_the_total_energy_%_of_the_kick": 4.6}, {"kick_eV": 20.91, "outcome": "HfO(OH)₂ leaves", "after_fs": 183, "steps_calculated": 129, "highest_rise_Å": 5.39, "kinetic_energy_along_the_normal_eV": 7.71, "binding_that_remains_eV": 0.07, "spare_eV": 7.36, "drift_of_the_total_energy_%_of_the_kick": 2.9}, {"kick_eV": 34.85, "outcome": "HfO₂(OH) leaves", "after_fs": 149, "steps_calculated": 124, "highest_rise_Å": 6.33, "kinetic_energy_along_the_normal_eV": 16.32, "binding_that_remains_eV": 1.06, "spare_eV": 14.98, "gained_by_changes_of_spin_state_eV": 0.01, "drift_of_the_total_energy_%_of_the_kick": 1.4}], "the_slowest_flight_that_left": {"about": "In r²SCAN, after the kick of 12.63 eV. The rise, the kinetic energy and the pull are along the normal, for the centre of mass of the kicked atoms with any ligands that hung on them, less any that have broken away. Their moment is that within the PAW spheres, which hold only part of it.", "columns": ["fs", "rise_Å", "kinetic_energy_eV", "the_cell's_potential_energy_eV", "pull_back_eV_per_Å", "moment_μB"], "rows": [[14.8, 0.53, 10.18, 1.9, 6.72, 0.0], [31.3, 1.03, 7.31, 3.97, 4.69, 0.0], [50.8, 1.53, 5.24, 5.81, 3.72, 0.0], [73.3, 2.02, 3.4, 7.24, 3.92, 0.0], [103.3, 2.51, 1.87, 8.68, 1.27, 0.0], [145.3, 3.0, 0.88, 8.91, -0.71, 0.0], [199.25, 3.51, 0.91, 9.03, 1.5, 0.0], [249.91, 4.01, 0.59, 9.23, 3.56, 0.0], [318.91, 4.5, 0.39, 10.05, -3.45, 0.0], [383.41, 5.01, 0.71, 9.8, -0.76, 0.0], [449.41, 5.51, 0.43, 10.31, 1.54, 0.0], [528.91, 6.0, 0.33, 10.26, -0.76, 0.0]], "hardest_pull_eV_per_Å": 6.76, "at_a_rise_of_Å": 0.48, "as_HfO(OH)₂_comes_clear": {"angle_from_the_normal_deg": 17, "kinetic_energy_of_its_sideways_motion_eV": 0.05, "kinetic_energy_of_its_rotation_and_vibration_eV": 0.49, "kinetic_energy_of_the_slab_eV": 2.06, "largest_move_of_an_atom_of_the_slab_Å": 2.43}}, "least_energy_of_a_particle_that_could_give_the_kick": {"about": "By the kinematics of one elastic head-on collision, from the r²SCAN threshold. They hold only for one direct hit from behind the atom, as by an electron that has crossed a thin foil, and aren't thresholds for a plasma's ions.", "an_ion_eV": {"He": 143.0, "Ne": 33.6, "Ar": 20.5, "Kr": 14.1, "Xe": 12.5}, "an_electron_keV": 620.0}, "tests_of_the_method": {"The frozen removal energy in r²SCAN on a shifted 2×2 mesh": {"eV": 24.72, "difference_eV": 0.04, "difference_%": 0.2}, "The whole search in r²SCAN with half the time step": {"eV": 12.23, "difference_eV": -0.02, "difference_%": -0.2, "between_eV": [11.91, 12.56], "note": "The kicks that were tried don't resolve this difference. "}}, "structure": {"about": "In Å, with atoms counted from 0.", "cell": [[10.179, 0.0, 0.0], [0.0, 10.368, 0.0], [0.0, 0.0, 25.5]], "symbols": ["H", "H", "H", "H", "O", "O", "O", "O", "H", "H", "H", "H", "O", "O", "O", "O", "O", "O", "O", "O", "Hf", "Hf", "Hf", "Hf", "Hf", "Hf", "Hf", "Hf", "O", "O", "O", "O", "O", "O", "O", "O", "O", "O", "O", "O", "O", "O", "O", "O", "Hf", "Hf", "Hf", "Hf", "Hf", "Hf", "Hf", "Hf", "O", "O", "O", "O", "O", "O", "O", "O", "O", "O", "O", "O", "O", "O", "O", "O", "Hf", "Hf", "Hf", "Hf", "Hf", "Hf", "Hf", "Hf", "O", "O", "O", "O", "O", "O", "O", "O", "O", "O", "O", "O", "O", "O", "O", "O", "Hf", "Hf", "Hf", "Hf", "Hf", "Hf", "Hf", "Hf", "O", "O", "O", "O", "O", "O", "O", "O", "H", "H", "H", "H", "O", "O", "O", "O", "H", "H", "H", "H"], "positions": [[8.379, 7.145, 2.0], [3.289, 7.146, 2.0], [3.292, 1.962, 2.0], [8.381, 1.962, 2.001], [8.919, 6.507, 2.472], [3.829, 6.508, 2.472], [8.92, 1.324, 2.473], [3.831, 1.323, 2.473], [0.564, 5.377, 2.64], [0.565, 0.193, 2.641], [5.654, 0.192, 2.641], [5.653, 5.374, 2.643], [9.429, 9.07, 2.774], [4.34, 9.07, 2.774], [9.429, 3.885, 2.775], [4.339, 3.886, 2.775], [1.187, 5.975, 3.099], [6.277, 0.791, 3.099], [1.188, 0.791, 3.1], [6.276, 5.973, 3.1], [2.993, 4.966, 3.691], [8.083, 4.966, 3.691], [2.994, 10.15, 3.691], [8.083, 10.15, 3.691], [10.158, 7.59, 3.924], [5.069, 7.59, 3.924], [10.158, 2.406, 3.924], [5.069, 2.406, 3.925], [1.733, 8.621, 4.218], [6.823, 8.621, 4.218], [6.823, 3.437, 4.218], [1.733, 3.438, 4.218], [3.592, 6.409, 5.028], [8.681, 6.409, 5.028], [3.591, 1.225, 5.029], [8.681, 1.225, 5.029], [4.026, 9.074, 5.309], [9.116, 3.89, 5.309], [4.026, 3.89, 5.309], [9.116, 9.074, 5.309], [0.815, 6.826, 5.827], [5.904, 6.826, 5.827], [5.904, 1.642, 5.827], [0.815, 1.642, 5.828], [7.548, 7.955, 6.194], [2.459, 7.954, 6.194], [7.548, 2.77, 6.194], [2.459, 2.77, 6.194], [4.701, 5.403, 6.651], [9.79, 5.403, 6.651], [4.7, 0.219, 6.651], [9.79, 0.219, 6.651], [6.382, 4.253, 6.943], [1.293, 9.437, 6.943], [6.382, 9.437, 6.943], [1.293, 4.253, 6.943], [8.223, 6.512, 7.585], [3.134, 6.512, 7.585], [8.224, 1.328, 7.585], [3.134, 1.328, 7.585], [3.617, 9.024, 7.871], [8.707, 9.024, 7.871], [8.707, 3.84, 7.871], [3.617, 3.84, 7.871], [0.367, 6.095, 8.516], [5.456, 0.91, 8.517], [5.456, 6.094, 8.517], [0.367, 0.91, 8.517], [2.053, 10.131, 8.806], [2.053, 4.946, 8.806], [7.142, 10.131, 8.806], [7.142, 4.946, 8.806], [9.38, 7.584, 9.263], [4.291, 7.584, 9.263], [9.38, 2.4, 9.263], [4.291, 2.4, 9.263], [0.856, 8.698, 9.617], [5.945, 8.698, 9.617], [5.945, 3.514, 9.617], [0.856, 3.514, 9.617], [2.722, 6.46, 10.153], [7.811, 6.46, 10.153], [2.722, 1.275, 10.153], [7.811, 1.275, 10.153], [8.258, 9.127, 10.425], [3.169, 9.127, 10.425], [8.258, 3.943, 10.425], [3.169, 3.943, 10.425], [10.099, 6.933, 11.251], [5.009, 6.933, 11.251], [10.099, 1.749, 11.251], [5.009, 1.749, 11.251], [6.767, 7.945, 11.524], [1.678, 7.945, 11.524], [6.767, 2.761, 11.524], [1.678, 2.761, 11.524], [8.839, 0.214, 11.77], [3.749, 0.214, 11.77], [3.749, 5.398, 11.77], [8.839, 5.398, 11.77], [5.569, 4.395, 12.318], [0.479, 9.579, 12.319], [5.569, 9.579, 12.318], [0.479, 4.395, 12.318], [7.502, 6.488, 12.692], [2.413, 6.488, 12.692], [2.413, 1.304, 12.692], [7.502, 1.303, 12.692], [6.196, 4.999, 12.774], [6.195, 10.182, 12.775], [1.105, 10.181, 12.776], [1.106, 4.998, 12.775], [8.004, 9.042, 12.964], [2.915, 9.042, 12.964], [2.915, 3.858, 12.964], [8.004, 3.857, 12.964], [3.428, 8.402, 13.47], [8.517, 8.402, 13.469], [8.518, 3.218, 13.469], [3.428, 3.218, 13.47]], "held_atoms": [0, 1, 2, 3, 4, 5, 6, 7, 8, 9, 10, 11, 12, 13, 14, 15, 16, 17, 18, 19, 20, 21, 22, 23, 24, 25, 26, 27, 28, 29, 30, 31, 32, 33, 34, 35], "kicked_atoms": [96], "direction_of_the_kick": [0, 0, 1], "moves_of_over_0.2_Å_by_the_end_of_the_trial_at_12.63_eV": {"Hf 73": [-0.09, -0.08, -0.21], "O 77": [-0.04, -0.04, -0.2], "O 89": [0.01, -0.17, -0.34], "Hf 92": [-0.1, -0.08, -0.31], "Hf 93": [0.08, -0.11, -0.26], "Hf 94": [0.01, 0.09, -0.28], "Hf 96": [-0.29, 0.46, 6.14], "O 100": [-0.02, -0.19, 0.09], "O 101": [-3.55, 1.67, 4.15], "O 102": [-0.11, -0.41, 0.18], "O 105": [0.25, 0.17, -0.11], "O 106": [0.15, 0.18, 0.06], "O 107": [1.35, -2.29, 5.36], "H 108": [-0.08, -0.44, 0.34], "H 109": [-0.44, -1.08, 0.64], "H 110": [-4.71, 0.32, 3.41], "H 111": [-0.03, -0.26, 0.1], "O 112": [1.97, 3.15, 4.87], "O 113": [-0.79, 0.33, -0.38], "O 114": [-0.09, 0.16, 0.09], "O 115": [0.04, -0.29, -0.08], "H 116": [-1.71, 1.69, -0.37], "H 117": [2.26, 4.19, 4.04], "H 118": [0.42, -0.01, -0.44], "H 119": [-0.31, -0.05, -0.04]}}, "run_times": ["r²SCAN relaxation in VASP (120 atoms): 530 s on 32 vCPUs (AMD EPYC).", "single point in VASP (r²SCAN), 11 runs (114 to 120 atoms): 121 to 2,222 s each on 32 vCPUs (AMD EPYC, Intel Xeon).", "single points of a free atom or molecule in VASP, in several spin states (r²SCAN), 8 runs (1 to 6 atoms): 168 to 712 s each on 16 vCPUs (AMD EPYC, Intel Xeon).", "a leg of a r²SCAN trajectory in VASP, 38 runs (120 atoms): 1,197 to 5,254 s each on 32 vCPUs (AMD EPYC, Intel Xeon).", "single points in VASP (r²SCAN, r²SCAN+rVV10, PBEsol, RPBE), 2 runs (119 to 120 atoms): 728 to 1,176 s each on 32 vCPUs (AMD EPYC, Intel Xeon).", "single points of a free atom or molecule in VASP, in several spin states (r²SCAN, r²SCAN+rVV10, PBEsol, RPBE) (1 atoms): 642 s on 16 vCPUs (AMD EPYC).", "r²SCAN single point in VASP, with Bader's charges by critic2 (120 atoms): 153 s on 32 vCPUs (AMD EPYC).", "single points in VASP (r²SCAN, HSE06), 2 runs (119 to 120 atoms): 839 to 2,867 s each on 32 vCPUs (AMD EPYC, Intel Xeon).", "single points of a free atom or molecule in VASP, in several spin states (r²SCAN, HSE06) (1 atoms): 798 s on 16 vCPUs (Intel Xeon)."]}